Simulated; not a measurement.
{"formula": "Tl2VF4", "space_group": "I4/mmm", "property": "band gap", "method": {"name": "HSE06, without phonons or spin–orbit coupling, but for the values that name the coupling", "program": "dft", "known_error": "In our tests on 44 magnetic insulators of 3d metals, HSE06 missed the measured gap, mostly an edge of absorption, by 0.7 eV on average, and was usually too wide."}, "notes": ["Whether the gap is direct is judged in the zone of the magnetic cell, which is twice as large as the crystal's primitive cell and folds its bands.", "HSE06 can hold up moments and open a false gap in a compound that is really a metal, as many with one d electron or a mixed valence are.", "That is with the moments along c, and is only an estimate, since a magnet's band edges may be other states in the two methods.", "The remaining notes are on the crystal's structure and ground state.", "r²SCAN+U can choose the wrong magnetic order, or give one to a crystal that really has none."], "structure": {"cell": {"a": 4.147, "c": 13.941}, "sites": [["Tl", "4e", 0, 0, 0.3498], ["V", "2a", 0, 0, 0], ["F", "4c", 0, 0.5, 0], ["F", "4e", 0, 0, 0.1492]], "relaxed_in": "r²SCAN+U (U = 1 eV on V)", "starting_structure": "a calculated one from the Alexandria database"}, "values": {"band_gap_eV": 1.61, "gap_type": "indirect", "least_direct_gap_eV": 1.65, "band_gap_with_spin_orbit_eV": 1.43, "sizes_of_the_largest_moments_within_atomic_spheres_μB": {"V": 2.26}}, "ground_state": {"method": "r²SCAN+U", "program": "dft", "energy_above_hull_meV_per_atom": 31, "band_gap_eV": 0.81, "band_gap_with_spin_orbit_eV": 0.63, "magnetic_order": "antiferromagnetic"}, "notes_on_the_results": {"notes": ["The gap with spin–orbit coupling is HSE06's, less the 0.18 eV that the coupling takes from the gap in r²SCAN+U on this structure."]}, "run_times": {"this_property": ["HSE06 single point with band energies (14 atoms, 36 k-points, bands at 5 k-points, spin-polarised): 27 s on 16 vCPUs (AMD EPYC)."]}}